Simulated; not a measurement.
{"formula": "Ba2NF", "space_group": "R-3m", "property": "surface energy and band edges", "of": {"face": "(1 0 -1 4)", "termination": "Ba, with NF at 0.09 Å beneath it as cut"}, "method": {"name": "r²SCAN on a slab, with HSE06 for the band edges that are marked so", "program": "dft", "known_error": "In our tests on ten faces, ionisation energies were on average 0.4 eV off in HSE06 and 0.8 in r²SCAN, and up to 1.1 and 1.7 too low (MgO), and seven faces' affinities 0.3 and 0.4 eV off on average, and up to 0.9 and 1.2; the surface energy is untested."}, "notes": ["The cut breaks 6.2 Ba–F (2.94 Å) and 6.2 Ba–N (2.75 Å) bonds per nm², for the two new faces together.", "The slab is bare and stoichiometric. A learned potential (PET-OMat) chose its cut and starting positions, from which r²SCAN relaxed it, with its middle held. A reconstruction may have been missed.", "The remaining notes are on the crystal's structure and ground state.", "The gap in r²SCAN is typically 20 to 30% too narrow, by our tests."], "caution": "The crystal's structure or ground state is in some doubt; see the notes after the results.", "structure": {"cell": {"a": 3.995, "c": 19.917}, "sites": [["Ba", "6c", 0, 0, 0.2578], ["N", "3a", 0, 0, 0], ["F", "3b", 0, 0, 0.5]], "relaxed_in": "r²SCAN", "starting_structure": "a calculated one from the Materials Project", "slab": {"atoms": 32, "thickness_A": 22.7, "surface_cell": {"a": 4.0, "b": 8.08, "gamma": 90.0}}}, "values": {"surface_energy_J_per_m2": 0.33, "ionisation_energy_eV": 2.08, "electron_affinity_eV": 0.88, "ionisation_energy_hse06_eV": 2.45, "electron_affinity_hse06_eV": 0.54, "gap_at_face_eV": 1.2, "tensile_surface_stress_averaged_over_directions_N_per_m": 1.0, "outer_atoms_move_out_from_slab_middle_A": {"Ba": -0.02}}, "ground_state": {"method": "r²SCAN", "program": "dft", "energy_above_hull_meV_per_atom": 0, "magnetic_order": "none"}, "notes_on_the_results": {"notes": ["The remaining notes are on the crystal's structure and ground state.", "Learned potentials relaxed some other structures of this formula and put them higher, and DFT didn't calculate them, so one may still be lower."]}, "run_times": {"this_property": ["The learned potential PET-OMat, first guess at the structure, which DFT may not use (4 atoms): 9 s on 4 vCPUs (AMD EPYC).", "The learned potential PET-OMat, screening and relaxations of candidate slabs, 3 runs (at most 128 atoms): from 23 s (1 face) to 1.7 min (13 faces) on 16 vCPUs, summing to 2.7 min.", "r²SCAN relaxation in a fixed cell, 5 runs (cell with vacuum): from 9 s (16 atoms, 15 k-points, 5 steps) to 40 s (24 atoms, 10 k-points, 5 steps) on 16 vCPUs (AMD EPYC), summing to 1.7 min.", "r²SCAN single point, 8 runs: from 4 s (8 atoms, 72 k-points) to 30 s (16 atoms, 18 k-points, cell with vacuum) on 4 vCPUs, summing to 2.5 min.", "r²SCAN single point, 2 runs (cell with vacuum): 14 s (20 atoms, 32 k-points) and 16 s (32 atoms, 18 k-points) on 16 vCPUs (AMD EPYC).", "r²SCAN single point with band energies, 2 runs (18 k-points, bands at 26 k-points, cell with vacuum): 26 s (24 atoms) and 30 s (32 atoms) on 16 vCPUs (AMD EPYC).", "r²SCAN single point with band energies, 2 runs (4 atoms, bands at 1 k-point): 6 s (108 k-points) and 7 s (196 k-points) on 4 vCPUs (AMD EPYC).", "HSE06 single point with band energies (4 atoms, 196 k-points, bands at 1 k-point): 13 s on 16 vCPUs (AMD EPYC).", "HSE06 single point, 2 runs (8 k-points, cell with vacuum): 2.0 min (16 atoms) and 4.7 min (24 atoms) on 16 vCPUs (AMD EPYC).", "Together these used 3.6 vCPU-hours.", "These runs were for 3 cuts of its faces together."]}}